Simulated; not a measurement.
{"formula": "La2AgGaSe5", "space_group": "Cmc2_1", "property": "band gap under pressure", "method": {"name": "r²SCAN+rVV10, from cells of slightly less and more volume with the shape and atoms relaxed, at 0 K", "program": "dft", "known_error": "In our tests of r²SCAN on nine mostly stiff crystals without moments, the gap's dE/d ln V was on average 1.0 eV from the measured one and its dE/dP 7 meV per GPa, though a soft crystal's error per GPa can be many times that."}, "notes": ["The remaining notes are on the crystal's structure and ground state.", "r²SCAN+rVV10 puts Cu's and Ag's filled d levels too high, so such a compound's gap is typically 0.6 to 1.1 eV too narrow, and can close."], "structure": {"cell": {"a": 4.09, "b": 18.306, "c": 11.898}, "sites": [["Ag", "4a", 0, 0.2245, 0], ["La", "4a", 0, 0.1214, 0.3393], ["La", "4a", 0, 0.1277, 0.7219], ["Ga", "4a", 0, 0.4315, 0.5717], ["Se", "4a", 0, 0.0409, 0.9642], ["Se", "4a", 0, 0.2909, 0.348], ["Se", "4a", 0, 0.3157, 0.6658], ["Se", "4a", 0, 0.3671, 0.0267], ["Se", "4a", 0, 0.4979, 0.748]], "relaxed_in": "r²SCAN+rVV10", "starting_structure": "a calculated one from the Alexandria database"}, "values": {"gap_slope_with_pressure_meV_per_GPa": -22.8, "gap_slope_with_log_volume_eV": 1.37, "least_direct_gap_slope_with_log_volume_eV": 1.04, "hydrostatic_bulk_modulus_GPa": 59.8}, "ground_state": {"method": "r²SCAN+rVV10", "program": "dft", "energy_above_hull_meV_per_atom": 25, "band_gap_eV": 1.07, "magnetic_order": "none"}, "notes_on_the_results": {"notes": ["With 2% less and more volume (steps of 0.02 in ln V), and the shape and atoms relaxed, the pressure changes by +1.26 and −1.14 GPa, which is a bulk modulus of 59.8 GPa. Each 1% of volume changes a by 0.19%, b by 0.52% and c by 0.29%.", "The r²SCAN+rVV10 gap changes by −27 meV when squeezed and by +28 meV when stretched, so dE/d ln V is 1.37 eV and dE/dP is −22.8 meV per GPa.", "The least direct gap changes by −23 meV when squeezed and by +19 meV when stretched, so its dE/d ln V is 1.04 eV and its dE/dP is −17.4 meV per GPa."]}, "run_times": {"this_property": ["r²SCAN+rVV10 relaxation in a fixed cell, 6 runs (18 atoms, 80 k-points): from 30 s (4 steps) to 93 s (6 steps) on 16 vCPUs, summing to 6.4 min.", "r²SCAN+rVV10 single point with band energies, 3 runs (18 atoms, bands at 56 k-points): from 24 s to 50 s (both of those: 24 k-points) on 16 vCPUs, summing to 98 s.", "Together these used 2.1 vCPU-hours."]}}